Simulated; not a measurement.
{"material": "TaSi₂ on O-terminated diamond(001)", "family": "contacts to diamond", "design": {"semiconductor": "diamond", "face": "(001)", "contact": "TaSi2", "termination": "O"}, "name": "TaSi₂ on O-terminated diamond(001)", "semiconductor": "diamond", "semiconductor_face": "(001)", "contact": "TaSi2", "contact_structure": "CrSi₂ type", "contact_space_group": "P6_222", "spin": "none, so any magnetic order is left out", "terminating_element": "O", "segregated_element": null, "method": "Periodic cells of alternating semiconductor and contact, each with two interfaces and its own orientation of the contact, which takes the strain. The learned potential PET-MAD chose each cell's endings and arrangement. Our DFT code then relaxed all but the semiconductor's middle in r²SCAN (PAW, 480 eV). A barrier joins r²SCAN's Fermi level to the bulk's HSE06 band edges through the electrostatic potential in that middle, with spin–orbit coupling in the valence edge. It and the interface energy are means of the cell's two interfaces. The interface energy is against the bulk semiconductor and the strained contact, whose strain energy is the learned potential's, at the chemical potentials given, which are in the middle of any range that is left free, and against the pure element for any added atoms. That with no reservoir has each cell at the potentials that favour it least, of those that the two crystals allow. A relaxation has settled once its forces are under 0.12 eV/Å and the next step promises under 0.03 eV, or once they are under 0.35 eV/Å and two steps have gained under 0.03 eV.", "check_against_measurements": {"summary": "This method failed its comparison with measurements on such contacts. Against published hole barriers of 38 contacts on bare or terminated diamond, it was 0.62 eV off (root mean square), and 0.31 eV too high on average. The difference between two contacts or terminations was 0.66 eV off, which ties with the 0.67 eV of predicting none. Compounds and interface energies are unchecked. That comparison came before terminated faces were made to keep their order, and a rerun of most of those cases was no better. The calculated gap is 5.30 eV, against a measured 5.47 (as quoted by Baumann and Nemanich, Journal of Applied Physics 83, 2072, 1998). So these values are this method's, and aren't known to be a real contact's.", "properties": {}}, "notes": ["with one cell, the barrier is that of the arrangement found, and another search could give a different one", "the interface energy includes the added atoms' binding, against their own gas or crystal, so it can be negative", "every interface is clean and at 0 K; the search lets the outer 3 to 4 Å of each crystal mix, which for a reactive metal can take up most or all of the contact, as that may be only 11 Å thick", "the search is short and can miss the lowest arrangement, and the barriers have no image lowering or band bending", "the k-mesh is shifted to leave out the zone's centre, so states at a band's very edge aren't sampled; a negative barrier means that the Fermi level lies in the band, and its size is rough", "VASP supplied the band edges' small steps from the k-mesh to the true extrema, and the spin–orbit shift", "each face has one terminating atom for each of its outer atoms, and the search favoured arrangements that keep that layer on it under the contact"], "electron_barrier_eV": 2.82, "hole_barrier_eV": 2.48, "hse06_band_gap_eV": 5.3, "interface_energy_J_per_m2": -1.76, "interface_energy_with_no_reservoir_J_per_m2": -1.54, "values_are": "means over the cells", "cells_without_a_result": 0, "barrier_standard_error_eV": 0.52, "barrier_standard_error_is": "from the 0.52 eV by which such a contact's cells usually scatter", "chemical_potentials_against_the_elements_eV": {"C": 0.0, "Ta": -0.69, "Si": -0.35}, "cells": [{"contact_face": "(10-11)", "contact_strains_percent": [5.4, -2.6], "area_angstrom2": 38.0, "formula": "C126O12Si19Ta11", "electron_barrier_eV": 2.82, "hole_barrier_eV": 2.48, "interface_energy_J_per_m2": -1.76, "k_mesh": [6, 4, 1], "largest_force_eV_per_angstrom": 0.311, "relaxation_settled": true, "thickest_mixed_layer_angstrom": 0.0, "contact_atoms": 30, "contact_atoms_over_3.6_angstrom_from_the_semiconductors": 23, "structure_from_the_learned_potential": {"lattice_angstrom": [[-5.035, 0.0, 0.0], [-2.518, -7.553, 0.0], [2.449, 3.461, 33.454]], "species": ["Si", "Si", "Si", "Si", "Si", "Ta", "Ta", "Si", "Ta", "O", "O", "O", "O", "O", "O", "C", "C", "C", "C", "C", "C", "C", "C", "C", "C", "C", "C", "C", "C", "C", "C", "C", "C", "C", "C", "C", "C", "C", "C", "C", "C", "C", "C", "C", "C", "C", "C", "C", "C", "C", "C", "C", "C", "C", "C", "C", "C", "C", "C", "C", "C", "C", "C", "C", "C", "C", "C", "C", "C", "C", "C", "C", "C", "C", "C", "C", "C", "C", "C", "C", "C", "C", "C", "C", "C", "C", "C", "C", "C", "C", "C", "C", "C", "C", "C", "C", "C", "C", "C", "C", "C", "C", "C", "C", "C", "C", "C", "C", "C", "C", "C", "C", "C", "C", "C", "C", "C", "C", "C", "C", "C", "C", "C", "C", "C", "C", "C", "C", "C", "C", "C", "C", "C", "C", "C", "C", "C", "C", "C", "C", "C", "O", "O", "O", "O", "O", "O", "Si", "Ta", "Ta", "Si", "Si", "Si", "Si", "Si", "Ta", "Ta", "Ta", "Si", "Si", "Si", "Si", "Si", "Si", "Ta", "Ta", "Ta", "Si"], "cartesian_positions_angstrom": [[-4.489, -2.815, -13.244], [-5.655, -5.006, -12.683], [-5.687, -7.449, -12.56], [-2.067, -2.002, -11.967], [-3.291, -6.824, -11.521], [-3.365, -4.275, -11.444], [-4.435, -1.369, -10.817], [-5.987, -3.53, -10.559], [-5.561, -5.979, -10.268], [-3.94, -4.618, -9.335], [-3.732, -2.372, -9.242], [-3.824, -0.017, -9.235], [-1.26, -3.553, -8.768], [-1.246, -1.266, -8.749], [-3.83, -6.601, -8.734], [-3.783, -5.2, -8.141], [-6.258, -4.974, -8.146], [-3.772, -2.045, -7.935], [-3.79, -0.424, -7.893], [-1.278, -0.118, -7.892], [-1.263, -2.407, -7.899], [-2.497, -5.048, -7.27], [-5.033, -5.036, -7.22], [-2.531, -2.444, -7.081], [-5.03, -2.451, -7.082], [-5.039, -0.061, -7.066], [-2.538, -0.065, -7.058], [-2.544, -3.775, -6.302], [-2.503, -6.295, -6.282], [-5.014, -3.773, -6.286], [-5.057, -6.289, -6.273], [-2.513, -1.26, -6.131], [-5.06, -1.262, -6.136], [-1.266, -3.787, -5.386], [-3.781, -6.28, -5.376], [-6.295, -6.29, -5.371], [-3.782, -3.782, -5.374], [-1.266, -1.259, -5.272], [-3.784, -1.259, -5.282], [-6.296, -5.041, -4.471], [-3.772, -5.029, -4.469], [-3.78, 0.011, -4.439], [-1.259, 0.012, -4.442], [-3.777, -2.526, -4.439], [-1.258, -2.531, -4.442], [-5.036, -5.036, -3.561], [-5.036, -2.518, -3.561], [-2.518, -5.036, -3.561], [-2.518, -2.518, -3.561], [-2.518, 0.0, -3.561], [0.0, 0.0, -3.561], [-5.036, -3.777, -2.67], [-5.036, -1.259, -2.67], [-2.518, -3.777, -2.67], [-2.518, -1.259, -2.67], [-5.036, -6.294, -2.67], [-2.518, -6.294, -2.67], [-3.777, -6.294, -1.78], [-3.777, -3.777, -1.78], [-6.294, -6.294, -1.78], [-6.294, -3.777, -1.78], [-1.259, -1.259, -1.78], [-3.777, -1.259, -1.78], [-3.777, -5.036, -0.89], [-3.777, -2.518, -0.89], [-6.294, -5.036, -0.89], [-1.259, -2.518, -0.89], [-1.259, 0.0, -0.89], [-3.777, 0.0, -0.89], [-2.518, -7.553, 0.0], [-2.518, -5.036, 0.0], [-5.036, -7.553, 0.0], [-5.036, -5.036, 0.0], [-5.036, -2.518, 0.0], [-2.518, -2.518, 0.0], [-2.518, -6.294, 0.89], [-2.518, -3.777, 0.89], [-5.036, -6.294, 0.89], [-5.036, -3.777, 0.89], [-5.036, -1.259, 0.89], [-2.518, -1.259, 0.89], [-3.777, -1.259, 1.78], [-6.294, -6.294, 1.78], [-1.259, -1.259, 1.78], [-3.777, -6.294, 1.78], [-3.777, -3.777, 1.78], [-1.259, -3.777, 1.78], [-6.294, -7.553, 2.67], [-6.294, -5.036, 2.67], [-3.777, -7.553, 2.67], [-3.777, -5.036, 2.67], [-3.777, -2.518, 2.67], [-1.259, -2.518, 2.67], [-2.518, -2.518, 3.561], [-5.036, -7.553, 3.561], [-5.036, -2.518, 3.561], [-2.518, -7.553, 3.561], [-2.518, -5.036, 3.561], [-5.036, -5.036, 3.561], [-2.517, -3.773, 4.447], [-5.032, -3.778, 4.449], [-5.034, -1.263, 4.446], [-2.512, -1.256, 4.446], [-2.516, -6.293, 4.444], [-5.037, -6.296, 4.451], [-3.774, -1.259, 5.333], [-1.259, -3.778, 5.335], [-3.772, -3.778, 5.335], [-3.77, -6.291, 5.338], [-1.254, -1.259, 5.339], [-6.301, -6.297, 5.334], [-3.771, -2.521, 6.221], [-3.787, -0.003, 6.223], [-1.252, -0.0, 6.228], [-1.255, -2.516, 6.224], [-3.77, -5.032, 6.231], [-6.299, -5.036, 6.22], [-2.527, -0.015, 7.082], [-5.038, -5.023, 7.086], [-2.516, -2.544, 7.112], [-5.026, -2.492, 7.118], [-2.51, -7.544, 7.148], [-2.507, -5.049, 7.146], [-5.04, -6.302, 7.921], [-2.53, -1.298, 7.966], [-5.027, -3.732, 7.976], [-2.514, -3.812, 8.038], [-5.023, -1.223, 8.055], [-2.51, -6.296, 8.081], [-3.857, -6.301, 8.862], [-1.278, -1.253, 8.892], [-3.801, -3.782, 8.91], [-6.229, -3.773, 8.916], [-6.201, -6.298, 8.932], [-3.732, -1.256, 8.95], [-1.399, -2.505, 9.637], [-4.18, -5.052, 9.681], [-4.156, -7.542, 9.702], [-5.832, -5.036, 9.743], [-3.295, -0.006, 9.777], [-3.749, -2.534, 9.824], [-2.377, -2.532, 10.535], [-4.588, -2.541, 10.905], [-3.545, -7.521, 10.92], [-3.631, -5.086, 10.964], [-6.235, -5.072, 11.087], [-6.189, -7.512, 11.16], [-2.482, -6.364, 11.56], [-4.722, -4.09, 12.467], [-3.406, -1.545, 12.709], [-2.102, -3.566, 13.429], [-0.887, -0.888, 13.718], [-3.249, -5.834, 13.783], [-4.567, -2.772, 14.689], [-3.412, -0.043, 14.856], [-5.788, -5.044, 15.03], [-2.075, -2.177, 15.71], [-3.338, -6.902, 16.143], [-3.367, -4.361, 16.241], [-4.526, -1.436, 16.782], [-5.732, -3.643, 17.345], [-5.778, -6.165, 17.357], [-2.031, -0.717, 17.999], [-3.389, -5.467, 18.483], [-3.309, -2.908, 18.52], [-4.569, -0.026, 19.136], [-5.838, -4.762, 19.676], [-0.864, -2.179, 19.746]]}, "structure_relaxed_in_r2scan": {"lattice_angstrom": [[-5.035, 0.0, 0.0], [-2.518, -7.553, 0.0], [2.467, 3.488, 33.521]], "species": ["Si", "Si", "Si", "Si", "Si", "Ta", "Ta", "Si", "Ta", "O", "O", "O", "O", "O", "O", "C", "C", "C", "C", "C", "C", "C", "C", "C", "C", "C", "C", "C", "C", "C", "C", "C", "C", "C", "C", "C", "C", "C", "C", "C", "C", "C", "C", "C", "C", "C", "C", "C", "C", "C", "C", "C", "C", "C", "C", "C", "C", "C", "C", "C", "C", "C", "C", "C", "C", "C", "C", "C", "C", "C", "C", "C", "C", "C", "C", "C", "C", "C", "C", "C", "C", "C", "C", "C", "C", "C", "C", "C", "C", "C", "C", "C", "C", "C", "C", "C", "C", "C", "C", "C", "C", "C", "C", "C", "C", "C", "C", "C", "C", "C", "C", "C", "C", "C", "C", "C", "C", "C", "C", "C", "C", "C", "C", "C", "C", "C", "C", "C", "C", "C", "C", "C", "C", "C", "C", "C", "C", "C", "C", "C", "C", "O", "O", "O", "O", "O", "O", "Si", "Ta", "Ta", "Si", "Si", "Si", "Si", "Si", "Ta", "Ta", "Ta", "Si", "Si", "Si", "Si", "Si", "Si", "Ta", "Ta", "Ta", "Si"], "cartesian_positions_angstrom": [[-4.469, -2.844, -13.269], [-5.622, -5.011, -12.695], [-5.706, -7.426, -12.546], [-2.117, -1.99, -12.008], [-3.337, -6.865, -11.548], [-3.324, -4.29, -11.449], [-4.428, -1.346, -10.819], [-5.954, -3.488, -10.623], [-5.562, -5.919, -10.265], [-3.962, -4.62, -9.327], [-3.731, -2.353, -9.238], [-3.82, -0.002, -9.227], [-1.278, -3.521, -8.759], [-1.247, -1.262, -8.736], [-3.821, -6.59, -8.723], [-3.782, -5.215, -8.142], [-6.264, -4.956, -8.145], [-3.773, -2.033, -7.946], [-3.783, -0.413, -7.908], [-1.266, -0.114, -7.893], [-1.261, -2.407, -7.905], [-2.496, -5.038, -7.27], [-5.036, -5.033, -7.22], [-2.532, -2.445, -7.086], [-5.027, -2.448, -7.088], [-5.029, -0.057, -7.07], [-2.532, -0.069, -7.067], [-2.538, -3.773, -6.293], [-2.499, -6.291, -6.284], [-5.005, -3.77, -6.278], [-5.056, -6.296, -6.271], [-2.508, -1.26, -6.131], [-5.05, -1.257, -6.136], [-1.258, -3.78, -5.38], [-3.775, -6.284, -5.374], [-6.296, -6.284, -5.362], [-3.772, -3.78, -5.365], [-1.26, -1.256, -5.278], [-3.779, -1.261, -5.284], [-6.294, -5.031, -4.469], [-3.776, -5.035, -4.469], [-3.779, 0.008, -4.442], [-1.258, 0.012, -4.441], [-3.775, -2.523, -4.441], [-1.26, -2.526, -4.444], [-5.036, -5.036, -3.561], [-5.036, -2.518, -3.561], [-2.518, -5.036, -3.561], [-2.518, -2.518, -3.561], [-2.518, 0.0, -3.561], [0.0, 0.0, -3.561], [-5.036, -3.777, -2.67], [-5.036, -1.259, -2.67], [-2.518, -3.777, -2.67], [-2.518, -1.259, -2.67], [-5.036, -6.294, -2.67], [-2.518, -6.294, -2.67], [-3.777, -6.294, -1.78], [-3.777, -3.777, -1.78], [-6.294, -6.294, -1.78], [-6.294, -3.777, -1.78], [-1.259, -1.259, -1.78], [-3.777, -1.259, -1.78], [-3.777, -5.036, -0.89], [-3.777, -2.518, -0.89], [-6.294, -5.036, -0.89], [-1.259, -2.518, -0.89], [-1.259, 0.0, -0.89], [-3.777, 0.0, -0.89], [-2.518, -7.553, 0.0], [-2.518, -5.036, 0.0], [-5.036, -7.553, 0.0], [-5.036, -5.036, 0.0], [-5.036, -2.518, 0.0], [-2.518, -2.518, 0.0], [-2.518, -6.294, 0.89], [-2.518, -3.777, 0.89], [-5.036, -6.294, 0.89], [-5.036, -3.777, 0.89], [-5.036, -1.259, 0.89], [-2.518, -1.259, 0.89], [-3.777, -1.259, 1.78], [-6.294, -6.294, 1.78], [-1.259, -1.259, 1.78], [-3.777, -6.294, 1.78], [-3.777, -3.777, 1.78], [-1.259, -3.777, 1.78], [-6.294, -7.553, 2.67], [-6.294, -5.036, 2.67], [-3.777, -7.553, 2.67], [-3.777, -5.036, 2.67], [-3.777, -2.518, 2.67], [-1.259, -2.518, 2.67], [-2.518, -2.518, 3.561], [-5.036, -7.553, 3.561], [-5.036, -2.518, 3.561], [-2.518, -7.553, 3.561], [-2.518, -5.036, 3.561], [-5.036, -5.036, 3.561], [-2.522, -3.773, 4.449], [-5.042, -3.779, 4.449], [-5.037, -1.261, 4.444], [-2.52, -1.256, 4.449], [-2.519, -6.294, 4.451], [-5.037, -6.295, 4.45], [-3.784, -1.262, 5.333], [-1.266, -3.777, 5.341], [-3.78, -3.774, 5.338], [-3.776, -6.294, 5.343], [-1.258, -1.263, 5.334], [-6.299, -6.291, 5.34], [-3.779, -2.517, 6.23], [-3.79, -0.003, 6.222], [-1.262, -0.007, 6.228], [-1.26, -2.515, 6.232], [-3.778, -5.033, 6.233], [-6.306, -5.03, 6.234], [-2.536, -0.015, 7.086], [-5.044, -5.019, 7.099], [-2.523, -2.536, 7.126], [-5.031, -2.485, 7.126], [-2.517, -7.545, 7.153], [-2.522, -5.051, 7.155], [-5.045, -6.3, 7.924], [-2.537, -1.287, 7.976], [-5.034, -3.723, 7.979], [-2.519, -3.815, 8.044], [-5.034, -1.225, 8.064], [-2.518, -6.3, 8.084], [-3.861, -6.298, 8.868], [-1.297, -1.254, 8.887], [-3.807, -3.777, 8.915], [-6.245, -3.762, 8.915], [-6.209, -6.293, 8.932], [-3.74, -1.264, 8.961], [-1.364, -2.494, 9.676], [-4.188, -5.046, 9.68], [-4.164, -7.542, 9.713], [-5.839, -5.031, 9.749], [-3.31, -0.001, 9.776], [-3.722, -2.54, 9.856], [-2.411, -2.516, 10.548], [-4.546, -2.539, 10.966], [-3.571, -7.522, 10.938], [-3.636, -5.095, 10.955], [-6.229, -5.082, 11.093], [-6.202, -7.509, 11.148], [-2.493, -6.373, 11.611], [-4.698, -4.116, 12.49], [-3.392, -1.589, 12.696], [-2.074, -3.576, 13.473], [-0.853, -0.89, 13.771], [-3.198, -5.804, 13.824], [-4.517, -2.77, 14.698], [-3.367, -0.052, 14.894], [-5.711, -5.059, 15.031], [-2.054, -2.16, 15.756], [-3.327, -6.885, 16.18], [-3.375, -4.329, 16.297], [-4.515, -1.427, 16.807], [-5.684, -3.643, 17.358], [-5.746, -6.155, 17.395], [-1.995, -0.705, 18.046], [-3.374, -5.463, 18.51], [-3.281, -2.895, 18.571], [-4.522, -0.026, 19.169], [-5.805, -4.741, 19.707], [-0.842, -2.168, 19.796]]}}], "notes_on_the_results": {"notes": ["the search could add or remove atoms at the chemical potentials given, as if from a reservoir, and the interface energy includes what that gained; had the two crystals been their only source, with pure elements left over, the same cells would give −1.54 J/m², or less if those elements reacted in turn"]}, "run_times": ["structure search with the learned potential PET-MAD (168 atoms): 1,314 s on 16 vCPUs (AMD EPYC).", "r²SCAN relaxation in our DFT code (168 atoms): 224 s on 16 vCPUs (AMD EPYC).", "r²SCAN single point in our DFT code (168 atoms): 355 s on 16 vCPUs (AMD EPYC)."]}